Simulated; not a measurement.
{"formula": "RbLiPu2Se4", "space_group": "Cmcm", "property": "magnetic ground state among collinear orders", "method": {"name": "r²SCAN+rVV10", "program": "dft", "known_error": "On compounds of Ce, Yb and the actinides in our tests, it told rightly whether a magnet has a net moment or is an antiferromagnet in 29 of 41, and gave moments to 30 of 43 that have no magnetic order."}, "notes": ["The moments are spins alone, and a site's is that within a sphere whose radius is about 0.4 of its atom's shortest bond.", "A label such as Se1 counts that element's sites, in the structure's order.", "The values with spin–orbit coupling rest on a further run, with no atom moved and the spins started along c. All the others leave it out. A small change in an actinide's spin doesn't show that the coupling matters little.", "A partly filled 5f shell has several states in r²SCAN, and a calculation can end in one that is up to 0.1 eV per atom above the lowest, with another gap and another ranking of the magnetic orders.", "The moments on plutonium are the spins alone, without the orbital moment, which opposes the spin and is usually as large or larger. The real moments on plutonium, and their order, may be quite different, or they may vanish. With five 5f electrons plutonium's real moment is about 1 μB at most, and with six it is zero, so a larger spin here doesn't mean a larger real moment.", "r²SCAN puts the filled 5f levels of plutonium too high and the empty ones too low, so the real gap may be much wider than r²SCAN's."], "caution": "Some of these results are doubtful; see the notes after them.", "structure": {"cell": {"a": 4.27, "b": 14.361, "c": 14.63}, "sites": [["Rb", "4c", 0, 0.1104, 0.25], ["Li", "4c", 0, 0.8364, 0.25], ["Pu", "8f", 0, 0.3682, 0.0596], ["Se", "4a", 0, 0, 0], ["Se", "4c", 0, 0.4275, 0.25], ["Se", "8f", 0, 0.2598, 0.6086]], "relaxed_in": "r²SCAN+rVV10", "starting_structure": "a calculated one from the Alexandria database"}, "values": {"magnetic_order": "antiferromagnetic", "kind_of_order_is_decided_in_this_method": false, "net_moment_μB_per_formula_unit": 0.0, "site_moments_μB": {"Pu": [4.81, -4.81], "Se1": [0.07, -0.07], "Se2": [0.05, -0.05]}, "with_spin_orbit": {"sizes_of_spin_moments_μB": {"Pu": 4.64}}, "without_it_on_the_same_k_points": {"sizes_of_spin_moments_μB": {"Pu": 4.81}}, "list_of_orders": [{"order": "the ground state's order (spins opposed in none of the Pu–Pu pairs at 4.17 Å, none at 4.27 Å, all at 4.37 Å, none at 5.57 Å and none at 5.97 Å)", "energy_meV_per_magnetic_atom": -0.8}, {"order": "spins opposed in all of the Pu–Pu pairs at 4.17 Å, none at 4.27 Å, all at 4.37 Å, none at 5.57 Å and all at 5.97 Å", "energy_meV_per_magnetic_atom": -0.2}, {"order": "parallel spins", "energy_meV_per_magnetic_atom": 0}, {"order": "spins opposed in all of the Pu–Pu pairs at 4.17 Å, none at 4.27 Å, none at 4.37 Å, none at 5.57 Å and all at 5.97 Å", "energy_meV_per_magnetic_atom": 1.2}, {"order": "spins opposed in all of the Pu–Pu pairs at 4.17 Å, none at 4.27 Å, none at 4.37 Å, all at 5.57 Å and all at 5.97 Å", "energy_meV_per_magnetic_atom": 4.8}]}, "ground_state": {"method": "r²SCAN+rVV10", "program": "dft", "energy_above_hull_meV_per_atom": 0}, "notes_on_the_results": {"notes": ["By their coarse meshes of k-points, the list's energies can be several meV off.", "The magnetic order is undecided, since the lowest states are too close to rank with confidence. One of them has a net moment of 10.0 μB per formula unit, and the values are for another. Spins are parallel out to 4.27 Å, and opposed in all of the Pu–Pu pairs at 4.37 Å and in none at 5.57 Å. The spins form (010) layers 3.4 to 3.8 Å apart, two up and two down. The pairs that Se bridges at over 140° are Pu–Se–Pu at 5.57 Å (146°) and 5.97 Å (180°), all parallel.", "This is the lowest state found from 14 collinear starts. The list's distances and energies, per Pu, are from rougher runs with fewer k-points, on the structure relaxed from parallel spins. With the full k-points, and relaxed only where that promised a gain, this state lies 0.8 meV per Pu below parallel spins. Relaxing this order promised next to no gain, so its structure is the one to which the parallel start relaxed. The gap depends on the order: in r²SCAN+rVV10 and on the same k-points, another state, with a net moment of 10.0 μB per formula unit, has a gap that is 0.47 eV narrower. In the rougher runs, an opposed order at −0.2 meV per Pu has a gap in r²SCAN+rVV10 that is 0.66 eV wider than parallel spins'. The list leaves out further states, from +4.9 up.", "The ground state's band edges weren't searched for again with spin–orbit coupling, so its gap with that may be too wide."]}}